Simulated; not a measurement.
{"formula": "Sc2TeS2", "space_group": "Immm", "property": "point defect", "of": {"defect": "Mg on Sc's site"}, "method": {"name": "DD-RSH-CAM supercell at one k-point, with the atoms held where r²SCAN+rVV10 left them after a search in PBEsol, and corrected for its size", "program": "VASP 6.6.1, with our DFT code for the band gap and the permittivities, and pydefect 0.10.1 for the correction", "known_error": "Four deep acceptors' levels were 0.4 to 1.2 eV deeper than measured."}, "notes": ["Charges from +1 to −1 were calculated, in a supercell of 50 atoms whose images lie 10.9 Å apart. There, at one mean-value k-point, away from Γ, VASP relaxed nine defect structures with PBEsol, and then, with r²SCAN+rVV10, the best at each charge that the defect held. A relaxation stops, often at its first step in the second functional, once it is predicted to gain under 4 meV more in the first or 8 meV in the second, and that gain is counted. One that runs out of steps may have up to 50 meV left. The size correction (after Kumagai and Oba) uses a static permittivity of 17 to 24 by axis.", "Only the nearest neighbours are listed, so longer bonds may be left out.", "The remaining notes are on the crystal's structure and ground state.", "Without spin–orbit coupling, a narrow gap in r²SCAN+rVV10 of a compound of Sb, Te, Hg or Tl can be too wide as well as too narrow."], "structure": {"cell": {"a": 3.9, "b": 5.079, "c": 12.531}, "sites": [["Sc", "4i", 0, 0, 0.1707], ["Te", "2b", 0, 0.5, 0.5], ["S", "4j", 0.5, 0, 0.3044]], "relaxed_in": "r²SCAN+rVV10", "starting_structure": "a calculated one, made by putting other elements into a structure from the Materials Project or the Crystallography Open Database and relaxing it with the learned potential PET-OMat"}, "values": {"host_band_gap_eV": 1.77, "stable_charges": [0, -1], "further_charges_may_be_stable": true, "transition_levels": [{"charges": "0/-1", "above_valence_band_eV": 0.08, "below_conduction_band_eV": 1.69}]}, "ground_state": {"method": "r²SCAN+rVV10", "program": "our DFT code", "energy_above_hull_meV_per_atom": 25, "magnetic_order": "none"}, "notes_on_the_results": {"notes": ["VASP then ran DD-RSH-CAM on two of the defect's structures and on the perfect cell, with the atoms held. Those are the states that were stable in r²SCAN or might become so, and the hybrid hasn't tested any other charge. The valence-band top is the perfect cell's highest level, moved by r²SCAN's step from its k-point to the true top, and the gap of 1.8 eV is DD-RSH-CAM's by our DFT code. These values leave out spin–orbit coupling, which narrows the ground state's gap by 0.08 eV. DD-RSH-CAM's share of exact exchange falls from 100% at short range to 11% at long range, which is the inverse of the crystal's electronic permittivity, and is half way between at 0.4 Å.", "As the Fermi level rises through the gap, the defect's charge goes from 0 to −1. (0/−1) lies 0.08 eV above the valence-band top and 1.69 eV below the conduction-band bottom. No positive state was found to be stable in the gap (but no starting structure put a second hole into the first one's distortion).", "Counting from the valence-band top, the study from r²SCAN+rVV10's energies, in HSE06's gap of 1.5 eV, has (0/−1) at 0.05 eV. That puts (0/−1) 1.47 eV below HSE06's conduction-band bottom. That study's energy at a charge of 0 isn't plain r²SCAN's, whose self-interaction tends to spread a carrier. The trapped hole's energy is taken from its orbital, as calculated in the same structure without that carrier.", "At a charge of −1, it has 4 S at 2.56 Å and 2 Te at 2.94 Å, where Sc had 4 S at 2.57 Å and 2 Te at 2.89 Å. At a charge of 0, with one unpaired electron and 77% of the atoms' spin on one Te, it has 4 S at 2.53 to 2.57 Å and 2 Te at 2.99 to 3.03 Å, where Sc had 4 S at 2.57 Å and 2 Te at 2.89 Å."]}, "run_times": {"this_property": ["Our DFT code, r²SCAN DFPT permittivity and Born charges with their ground state (5 atoms, 144 k-points, 576-point k-mesh for the density and further k-points of its own for the field's response): 72 s on 4 vCPUs (AMD EPYC).", "Our DFT code, RPA@r²SCAN dielectric matrix at one q-point with its ground state (5 atoms, 9 k-points, 1,114 empty bands, 150 eV screening cutoff): 15 s on 16 vCPUs (Intel Xeon).", "Our DFT code, DD-RSH-CAM single point (5 atoms, 144 k-points): 43 s on 16 vCPUs (Intel Xeon).", "Our DFT code, DD-RSH-CAM's screened stand-in single point with band energies (5 atoms, 144 k-points, bands at 6 k-points): 74 s on 16 vCPUs (Intel Xeon).", "Our DFT code, r²SCAN single point, 2 runs (5 atoms): 5 s (72 k-points) and 12 s (320 k-points) on 4 vCPUs (AMD EPYC).", "Our DFT code, r²SCAN single point with band energies, 3 runs (5 atoms, 72 k-points): from 7 s (bands at 12 k-points) to 46 s (bands at 109 k-points) on 4 vCPUs, summing to 61 s.", "Our DFT code, HSE06 single point with band energies (5 atoms, 144 k-points, bands at 6 k-points): 1.8 min on 16 vCPUs (Intel Xeon).", "Our DFT code, r²SCAN single point with band energies (5 atoms, 243 k-points, bands at 4 k-points): 4 s on 4 vCPUs (AMD EPYC 9R45).", "Our DFT code, r²SCAN DFPT Γ-point phonons, permittivity and Born charges with their ground state (5 atoms, 144 k-points, 576-point k-mesh for the density and further k-points of its own for the field's response): 1.9 min on 4 vCPUs (Intel Xeon Platinum 8375C).", "pydefect, finite-size charge corrections, 17 runs: 2 to 5 s each on 4 vCPUs, summing to 49 s.", "Its runs, timed or not, include those on the perfect crystal, and the semilocal search for the defect's structures."]}}